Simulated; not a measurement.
{"formula": "Ho5Tl3", "space_group": "P6_3/mcm", "property": "electric field gradients and quadrupole couplings", "method": {"name": "r²SCAN", "program": "our DFT code", "known_error": "In our tests on 74 crystals, 83 quadrupole couplings of various elements lay typically 10% from the measured ones, and within 25% four times in five, though small ones can be far off."}, "notes": ["The gradients are for atoms at rest. Vzz is the tensor's principal value of largest size. A site's number counts its element's sites in the structure's order.", "Spin–orbit coupling is left out, which can move the gradients at and beside Tl. In our tests it moved some heavy elements' by next to nothing, and Bi's in Bi₂Se₃ by over half.", "We haven't compared a gradient at Tl with measurement, so the known error doesn't cover it.", "In our tests on five metals of lanthanides with 4f in the core, each relaxed in both codes, our DFT code's and VASP's gradients at atoms other than the lanthanide and Pt differed by up to a quarter, and small ones and their asymmetries by more.", "The remaining notes are on the crystal's structure and ground state.", "Ho is calculated as trivalent, with its 4f electrons held in the core, so their moment and levels are left out. Its PAW file is pslibrary's, regenerated with an added f projector that was set by agreement with VASP.", "The ground state's values with spin–orbit coupling are our DFT code's without it, plus the changes that VASP finds in r²SCAN, since our DFT code can't add it with our PAW files that hold 4f electrons in the core."], "caution": "The crystal's structure or ground state is in some doubt; see the notes after the results.", "structure": {"cell": {"a": 8.916, "c": 6.593}, "sites": [["Ho", "4d", "1/3", "2/3", 0], ["Ho", "6g", 0.2365, 0, 0.25], ["Tl", "6g", 0.5979, 0, 0.25]], "relaxed_in": "r²SCAN", "starting_structure": "a calculated one from the Materials Project"}, "values": {"sites": {"Ho1": {"Vzz_1e21_V_per_m2": null}, "Ho2": {"Vzz_1e21_V_per_m2": null}, "Tl": {"Vzz_1e21_V_per_m2": 39.8, "asymmetry": 0.11, "Vzz_axis": "along c"}}}, "ground_state": {"method": "r²SCAN", "program": "our DFT code", "energy_above_hull_meV_per_atom": 10, "magnetic_order_without_4f_moments": "none"}, "notes_on_the_results": {"notes": ["In 10²¹ V/m², Vzz comes out as −5.29 (asymmetry 0.00) at Ho1 and −12.1 (asymmetry 0.18) at Ho2. That isn't given as a value, since the 4f electrons are frozen as a round shell, which leaves out their own gradient.", "By Löwdin's projections, Tl's p orbital along the axis of Vzz holds 0.76 electrons, and the two across it 0.98 each on average. These counts move charge from anions to cations, so they compare only between sites with like neighbours, and to about 0.03 electron. In our tests such counts followed large changes of a gradient, but not always those of about 10%.", "The remaining notes are on the crystal's structure and ground state.", "Only estimates put some other structures of this formula higher, so one may still be lower. They rest on stored DFT results in VASP's r²SCAN, shifted by a fit to the scale of our DFT code's r²SCAN. Only the shift depends on structures that a learned potential relaxed."]}, "run_times": {"this_property": ["Our DFT code, r²SCAN single point with electric field gradients, 2 runs (16 atoms): 12 s (288 k-points) and 14 s (490 k-points) on 16 vCPUs (AMD EPYC).", "Our DFT code, r²SCAN single point (16 atoms, 288 k-points): 22 s on 16 vCPUs (AMD EPYC).", "Together these used 13 vCPU-minutes."]}}